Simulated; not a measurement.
{"formula": "CuSnTeO6", "space_group": "C2/c", "property": "Bader charges", "method": {"name": "r²SCAN+U (U = 3 eV on Cu), with Bader's analysis of the density", "program": "our DFT code", "known_error": "In our tests on over 100 crystals, our DFT code's and VASP's mean charges of an element differed by 0.01 e in the median, and by about 0.3 e at most, in perchlorates, where our DFT code's match a calculation with all the electrons."}, "notes": ["A Bader charge is not an oxidation state: in a salt it's usually smaller, and in an alloy it also counts how the atoms share the space.", "Our own script averages the atoms' charges, and gives any maximum of the density on a bond between two like atoms of a non-metal or metalloid to those atoms.", "The values leave out spin–orbit coupling.", "The remaining notes are on the crystal's structure and ground state.", "In our tests on ten oxides and oxychlorides of divalent Cu, the gap in r²SCAN with a U missed measured ones by 0.4 eV on average, and was from 1.0 too narrow to 0.4 too wide.", "r²SCAN+U can choose the wrong magnetic order, or give one to a crystal that really has none.", "With a U, an order of the d orbitals can distort a crystal far more than it really does."], "structure": {"cell": {"a": 5.113, "b": 9.228, "c": 8.987, "beta": 90.02}, "sites": [["Cu", "4a", 0, 0, 0], ["Sn", "4e", 0, 0.3091, 0.25], ["Te", "4e", 0, 0.638, 0.25], ["O", "8f", 0.1552, 0.4844, 0.1336], ["O", "8f", 0.1644, 0.2142, 0.6345], ["O", "8f", 0.1836, 0.1451, 0.1267]], "relaxed_in": "r²SCAN+U (U = 3 eV on Cu)", "starting_structure": "a calculated one from the Alexandria database"}, "values": {"mean_charges_e": {"Cu": 1.35, "Sn": 2.58, "Te": 3.4, "O": -1.22}, "mean_basin_volumes_Å3": {"Cu": 10.2, "Sn": 10.0, "Te": 8.5, "O": 12.9}}, "ground_state": {"method": "r²SCAN+U", "program": "our DFT code", "energy_above_hull_meV_per_atom": 78, "magnetic_order": "antiferromagnetic"}, "notes_on_the_results": {"notes": ["The remaining notes are on the crystal's structure and ground state.", "The crystal's relaxation began in space group P-31c with 18 atoms in the primitive cell, and didn't keep that symmetry."]}, "run_times": {"this_property": ["Our DFT code, r²SCAN+U single point with Bader charges (36 atoms, 90 k-points, spin-polarised): 61 s on 16 vCPUs (AMD EPYC)."]}}